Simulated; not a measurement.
{"formula": "Dy2O2(SO4)", "space_group": "C2/c", "property": "lattice thermal conductivity", "of": {"temperature_K": 600}, "method": {"name": "the phonons' Boltzmann equation with three-phonon, four-phonon and isotope scattering, and wave-like tunnelling between branches, on forces from r²SCAN", "program": "Our DFT code, phono3py 4.13 and FourPhonon 1.3, with our own scripts for the force constants", "known_error": "In our test of r²SCAN near 300 K on 44 crystals that are bonded in three dimensions, it lay typically 13% above single crystals' measured values and 50% above polycrystals', and one in ten was off by a factor of 2."}, "notes": ["The crystal is taken as perfectly ordered, and any mixing of its elements on one kind of site, as in a solid solution, would usually lower the conductivity, and greatly if their masses differ widely.", "The conductivity is a mean over directions, for the perfect lattice as it is at 0 K, whether or not that survives to this temperature.", "The force constants were fitted to the forces in 78 randomly displaced supercells, with Born charges found by perturbation theory in our DFT code with r²SCAN.", "The strongest bonds set the cubic forces' share, which says little of a loosely held atom.", "The carriers' medians are weighted by the heat that each mode carries, and that of the free path needn't be the product of the other two. These medians follow whichever modes still carry the heat, so more scattering can raise them.", "The carriers' speed along a direction is only its part that way, and the figures that name no direction are of the mean.", "Branches are counted from the lowest at each wavevector.", "The phonons' mesh has 462 wavevectors, and a listed mode's share of the heat is that of all its equivalent wavevectors together. The modes nearest Γ also stand for the longer waves that the mesh misses, so their shares, and those of the lowest frequencies, depend on the mesh. The four-phonon rates are sampled at random, so the lifetime and share of a mode that is scattered mostly that way can be far off.", "Tunnelling between branches is in the conductivity, and is left out of the shares of the heat and of the medians.", "The 4f levels of Dy, which scatter phonons and hold heat in a real crystal, are left out.", "Wavevectors q are in the reciprocal axes of the conventional cell.", "Our tests of these vibrations against measurement had no crystal with a partly filled 4f shell in the core.", "The remaining notes are on the crystal's structure and ground state.", "Dy is calculated as trivalent, with its 4f electrons held in the core, so their moment and levels are left out. Its PAW file is pslibrary's, regenerated with an added f projector that was set by agreement with VASP.", "The gap in r²SCAN is usually too narrow, but the 4f levels that are left out, above all Pr's and Tb's, can really lie inside a wide gap, and make the real one narrower still."], "values": {"conductivity_W_per_m_K": 2.3, "conductivity_by_axis_W_per_m_K": {"a": 1.5, "b": 2.9, "c": 2.6}, "principal_conductivities_W_per_m_K": [1.4, 2.6, 2.9], "isotopically_pure_conductivity_W_per_m_K": 2.3, "conductivity_in_100_nm_grains_W_per_m_K": 2.1, "conductivity_by_axis_within_one_100_nm_grain_W_per_m_K": {"a": 1.3, "b": 2.6, "c": 2.4}, "frequency_below_which_heat_is_carried_in_100_nm_grains_cm-1": {"50%": 88, "90%": 501}, "percent_of_heat_by_the_lowest_three_branches_in_100_nm_grains": 49, "lattice_thermal_diffusivity_mm2_per_s": 0.73, "isochoric_heat_capacity_MJ_per_m3_K": 3.14, "heat_carriers": {"median_free_path_nm": 4.2, "median_speed_km_per_s": 2.2, "median_lifetime_ps": 2.2, "percent_of_heat_capacity_that_carries_half_the_heat": 2.3}, "heat_carriers_along_the_best_direction": {"median_speed_km_per_s": 1.8, "median_lifetime_ps": 2.2, "percent_of_heat_capacity_that_carries_half_the_heat": 1.5}, "heat_carriers_along_the_worst_direction": {"median_speed_km_per_s": 1.7, "median_lifetime_ps": 3.0, "percent_of_heat_capacity_that_carries_half_the_heat": 0.41}, "frequency_below_which_heat_is_carried_cm-1": {"50%": 79, "90%": 471}, "percent_of_heat_by_frequency_cm-1": {"0 to 100": 60, "100 to 200": 18, "200 to 300": 4, "300 to 400": 3, "400 to 500": 6, "500 to 600": 3, "600 to 700": 3, "over 700": 3}, "percent_of_heat_by_branch": {"1": 16, "2": 20, "3": 18, "4": 4, "5": 3, "6": 3, "7 to 54": 36}, "modes_that_carry_the_most_heat": [{"branch": 3, "at": "q = (0, 1/11, 0)", "equivalent_wavevectors": 2, "frequency_cm-1": 41, "speed_km_per_s": 5.5, "lifetime_ps": 13, "percent_of_heat": 3.3}, {"branch": 2, "at": "q = (0, 1/11, 1/7)", "equivalent_wavevectors": 4, "frequency_cm-1": 30, "speed_km_per_s": 3.0, "lifetime_ps": 20, "percent_of_heat": 2.5}, {"branch": 3, "at": "q = (0, 0, 1/7)", "equivalent_wavevectors": 2, "frequency_cm-1": 35, "speed_km_per_s": 5.4, "lifetime_ps": 12, "percent_of_heat": 2.2}, {"branch": 3, "at": "q = (0, 1/11, 1/7)", "equivalent_wavevectors": 4, "frequency_cm-1": 55, "speed_km_per_s": 5.3, "lifetime_ps": 5.3, "percent_of_heat": 2.1}, {"branch": 2, "at": "q = (0, 1/11, 0)", "equivalent_wavevectors": 2, "frequency_cm-1": 25, "speed_km_per_s": 3.4, "lifetime_ps": 19, "percent_of_heat": 1.9}, {"branch": 3, "at": "q = (1/3, 0, 0)", "equivalent_wavevectors": 2, "frequency_cm-1": 43, "speed_km_per_s": 4.9, "lifetime_ps": 7.5, "percent_of_heat": 1.7}, {"branch": 2, "at": "q = (0, 0, 1/7)", "equivalent_wavevectors": 2, "frequency_cm-1": 21, "speed_km_per_s": 3.3, "lifetime_ps": 21, "percent_of_heat": 1.6}, {"branch": 1, "at": "q = (1/3, 1/11, 0)", "equivalent_wavevectors": 4, "frequency_cm-1": 28, "speed_km_per_s": 2.4, "lifetime_ps": 16, "percent_of_heat": 1.4}], "heat_capacity_weighted_anharmonic_linewidth_percent_of_frequency": 3.8, "cubic_forces_at_classical_thermal_displacements_percent_of_harmonic": 18, "four_phonon_percent_of_heat_carrying_phonons_scattering": 16, "tunnelling_percent_of_conductivity": 20}, "structure": {"cell": {"a": 13.353, "b": 4.142, "c": 7.99, "beta": 107.94}, "sites": [["Dy", "8f", 0.1713, 0.0094, 0.0846], ["S", "4e", 0, 0.4449, 0.25], ["O", "8f", 0.0004, 0.2321, 0.4002], ["O", "8f", 0.0951, 0.3545, 0.7982], ["O", "8f", 0.2452, 0.481, 0.6229]], "relaxed_in": "r²SCAN", "starting_structure": "a calculated one from the Open Quantum Materials Database"}, "ground_state": {"method": "r²SCAN", "program": "our DFT code", "energy_above_hull_meV_per_atom": 0, "magnetic_order_without_4f_moments": "none"}, "notes_on_the_results": {"notes": ["The direction of the lowest principal value lies along the normal to b and c.", "The conductivity would be 21% higher without four-phonon scattering, and unchanged in the relaxation-time approximation.", "Our own correction for the longest sound waves, which phono3py's mesh samples poorly, gives 9% of the conductivity.", "The grains' walls are taken to scatter every phonon. The conductivity in grains includes 0.46 W/(m K) of tunnelling, which was calculated again with the walls' scattering added to the modes' widths. The values by axis within one grain include tunnelling.", "Tunnelling isn't calculated again for the mean values without four-phonon scattering and with one isotope of each element, but is held at 0.46 W/(m K).", "By the fitted force constants, the lowest optical mode at Γ is 80 cm⁻¹, with 78% of its kinetic energy on Dy and 18% on O; and the lowest mode of the waves that double the cell, at the zone-boundary point q = (1, 0, 0), is 49 cm⁻¹, moving the atoms mostly along b, with 92% of its kinetic energy on Dy. A mode can be low because its atoms are heavy, so these shares needn't show which atom is held most loosely.", "A separate calculation of its harmonic spectrum, by frozen waves, found no imaginary mode at its own wavevectors."]}, "run_times": {"this_property": ["Drawing of randomly displaced supercells: 2 s on 4 vCPUs (Intel Xeon).", "Our DFT code, r²SCAN single point, 62 runs: from 8 s (54 atoms, 2×2×2 k-mesh) to 26 s (90 atoms, 2×2×2 k-mesh) on 16 vCPUs, summing to 15 min.", "Our DFT code, r²SCAN single point, 20 runs: from 22 s to 31 s (both of those: 72 atoms, 4 k-points) on 4 vCPUs (AMD EPYC), summing to 8.7 min.", "Our DFT code, r²SCAN DFPT permittivity and Born charges with their ground state (18 atoms, 60 k-points): 93 s on 16 vCPUs (Intel Xeon).", "phono3py and FourPhonon, phonon Boltzmann transport with three-phonon scattering and randomly sampled four-phonon processes, after a fit of force constants to given forces (18 atoms, 462 three-phonon q-points): 6.4 min on 16 vCPUs (AMD EPYC).", "Together these used 6.6 vCPU-hours."]}}